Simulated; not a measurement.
{"formula": "NiPS", "space_group": "Pmn2_1", "property": "electric field gradients and quadrupole couplings", "method": {"name": "r²SCAN", "program": "our DFT code", "known_error": "In our tests on 74 crystals, none a known magnet or with a U, 83 quadrupole couplings lay typically 10% from the measured ones, but small ones can be far off, and in four salts with nearly degenerate d orbitals Fe's Mössbauer splittings were mostly 1.6 to 3 times too large."}, "notes": ["The gradients are for atoms at rest. Vzz is the tensor's principal value of largest size. A coupling is the size of eQVzz/h, for the isotope's tabulated quadrupole moment Q (Stone, IAEA, INDC(NDS)-0833, 2021).", "The gradient at Ni is less sure than the known error says. In our repeats of gradients over 0.3 × 10²¹ V/m² that passed our other checks, our DFT code's and VASP's sizes differed by over a quarter at 17 of 48 sites of Ni and 12 of 44 of Ir, against 4% of all others.", "The gradients are those of the magnetic state, whose order, uneven filling of the orbitals or slight distortion can give a site a gradient or an asymmetry that the structure's symmetry forbids. Where it makes a site's atoms differ, the largest is given. An NQR line leaves out the hyperfine field of that order, which would split it."], "caution": "Some of these results are doubtful; see the notes after them.", "structure": {"cell": {"a": 3.463, "b": 4.588, "c": 5.496}, "sites": [["Ni", "2a", 0, 0.238, 0], ["P", "2a", 0, 0.056, 0.384], ["S", "2a", 0, 0.4305, 0.6142]], "relaxed_in": "r²SCAN", "starting_structure": "a guess, made by putting other elements into a known structure and scaling its cell"}, "values": {"sites": {"Ni": {"Vzz_1e21_V_per_m2": 1.58, "asymmetry": 0.63, "isotope": "61Ni", "quadrupole_coupling_size_MHz": 6.2, "highest_NQR_line_MHz": 3.3}, "P": {"Vzz_1e21_V_per_m2": 6.82, "asymmetry": 0.32}, "S": {"Vzz_1e21_V_per_m2": 9.0, "asymmetry": 0.74, "Vzz_axis": "towards a neighbouring P", "isotope": "33S", "quadrupole_coupling_size_MHz": 15.1, "highest_NQR_line_MHz": 8.21}}}, "ground_state": {"method": "r²SCAN", "program": "our DFT code", "energy_above_hull_meV_per_atom": 31, "magnetic_order": "ferromagnetic", "kind_of_order_is_decided_in_this_method": false}, "notes_on_the_results": {"notes": ["By Löwdin's projections, S's p orbital along the axis of Vzz holds 1.29 electrons, and the two across it 1.61 each on average. These counts move charge from anions to cations, so they compare only between sites with like neighbours, and to about 0.03 electron. In our tests such counts followed large changes of a gradient, but not always those of about 10%.", "At Ni and P, a coarser mesh of k-points may change the gradient by up to a quarter, or by 0.04 × 10²¹ V/m² where it is small.", "The remaining notes are on the crystal's structure and ground state.", "The crystal's relaxation began in space group P2_1 with 6 atoms in the primitive cell, and ended within 0.03 Å of the higher symmetry of space group Pmn2_1.", "The crystal lies 31 meV per atom above another structure of this formula, one built by analogy with a form of PdPS, in space group Pbcn.", "The magnetic order is undecided, since the lowest states are too close to rank with confidence. DFT often gives a metal weak moments that the real one lacks, so this one's may not be real."]}, "run_times": {"this_property": ["Our DFT code, r²SCAN single point with electric field gradients, 2 runs (6 atoms, spin-polarised): 54 s (4,420 k-points) and 2.2 min (2,080 k-points) on 16 vCPUs.", "Our DFT code, r²SCAN single point (6 atoms, 1,008 k-points, spin-polarised): 3.4 min on 4 vCPUs (Intel Xeon).", "Together these used 63 vCPU-minutes."]}}